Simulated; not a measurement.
{"formula": "Zn3Sn", "space_group": "P-1", "property": "plasma frequency and Fermi velocity", "method": {"name": "r²SCAN", "program": "The DFT code and BoltzTraP2 26.3.1", "known_error": "In our tests on 28 metals, its plasma frequencies missed the measured ones by 13% in the median and were mostly too high, most of all in the magnets Fe and FeSn, at 1.7 and 2.6 times the measured."}, "notes": ["BoltzTraP2 interpolated the bands from 5322 irreducible k-points. The sums over the Fermi surface are at 300 K, without spin–orbit coupling. The plasma frequency is Drude's, unscreened. All electrons are taken to have one mean free path λ, which isn't calculated. Correlations that make electrons heavier are left out.", "The remaining notes are on the crystal's structure and ground state.", "r²SCAN puts grey tin, the reference for Sn, about 0.1 eV per atom too far below white tin, the metal (against the real difference in Mehl et al., arXiv:2010.07168). So a metal's formation energy can be about 0.1 eV too high for each Sn atom, as our fit to measured intermetallics also finds, with a wide scatter. That changes its energy above the hull only where elemental Sn is a competing phase."], "caution": "The crystal's structure or ground state is in some doubt; see the notes after the results.", "values": {"plasma_frequency_eV": 5.32, "rms_fermi_velocity_1e5_m_per_s": 9.21, "resistivity_times_mean_free_path_1e-16_ohm_m2": 17.4, "lowest_plasma_frequency_eV": 3.75, "highest_plasma_frequency_eV": 6.52, "resistivity_times_mean_free_path_along_best_axis_1e-16_ohm_m2": 12.5, "resistivity_times_mean_free_path_along_worst_axis_1e-16_ohm_m2": 31.0}, "structure": {"cell": {"a": 4.467, "b": 5.061, "c": 7.079, "alpha": 92.93, "beta": 104.86, "gamma": 91.79}, "sites": [["Zn", "2i", 0.1333, 0.1424, 0.1653], ["Zn", "2i", 0.3728, 0.1426, 0.8582], ["Zn", "2i", 0.3333, 0.6316, 0.7665], ["Sn", "2i", 0.2224, 0.6675, 0.3566]], "relaxed_in": "r²SCAN", "starting_structure": "a calculated one from the Alexandria database"}, "ground_state": {"method": "r²SCAN", "program": "dft", "energy_above_hull_meV_per_atom": 78, "magnetic_order": "none"}, "notes_on_the_results": {"notes": ["The plasma frequency is 6.52 eV at 16° from [1−11], 5.32 at 21° from [11−1] and 3.75 at 20° from [011], with a root mean square of 5.32. On their own k-mesh, these sums have 0.25 states per eV and atom at the Fermi level.", "The resistivity times λ is 12.5 × 10⁻¹⁶ Ω m² at 15° from [1−11], 16.8 at 22° from [11−1] and 31.0 at 21° from [011], with a harmonic mean of 17.4.", "The remaining notes are on the crystal's structure and ground state.", "The crystal's relaxation moved far from the starting structure."]}, "run_times": {"this_property": ["r²SCAN single point with band energies, 11 runs (8 atoms, 320 k-points): from 12 s (bands at 320 k-points) to 27 s (bands at 1,330 k-points) on 16 vCPUs (AMD EPYC), summing to 3.4 min.", "BoltzTraP2, band interpolation and Boltzmann transport, 3 runs (8 atoms): from 10 s (4 bands, 246 irreducible k-points) to 29 s (5 bands, 1,912 irreducible k-points) on 4 vCPUs (AMD EPYC), summing to 55 s.", "BoltzTraP2, band interpolation and Boltzmann transport (8 atoms, 5 bands, 5,322 irreducible k-points): 70 s on 32 vCPUs (AMD EPYC).", "Together these used 95 vCPU-minutes."]}}